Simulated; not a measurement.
{"formula": "VMo2S4", "space_group": "C2/m", "property": "magnetocrystalline anisotropy and orbital moments", "method": {"name": "r²SCAN with spin–orbit coupling, by second variation with a local stand-in for r²SCAN's exchange–correlation kernel in the spins' response", "program": "dft", "known_error": "Our tests hardly cover such a crystal, and so don't give its error."}, "notes": ["Orbital moments are means over a site's atoms, within atomic spheres, in second variation, and positive where parallel to the atom's spin.", "With 4d and 5d ions we have set three insulators against measurements, whose sizes are uncertain by a factor of two or three. For SrRu₂O₆ and NaOsO₃ r²SCAN gave the measured easy axis, but a smaller size, by up to about five times, or fifteen with canting left out. For (NH₄)₂ReF₆, with rubidium standing in for its ammonium, it gave about twice the size that a powder's susceptibility suggests, and the other sign.", "The finest k-mesh has 1,680 points, with 132 empty bands and a smearing of 0.1 eV.", "The anisotropy is for 0 K, and includes the dipolar energy. We haven't tested the orbital moments against measurements.", "The remaining notes are on the crystal's structure and ground state.", "r²SCAN can choose the wrong magnetic order, or give one to a crystal that really has none."], "caution": "Some of these results are doubtful; see the notes after them.", "structure": {"cell": {"a": 13.026, "b": 3.256, "c": 5.961, "beta": 113.73}, "sites": [["V", "2a", 0, 0, 0], ["Mo", "4i", 0.2571, 0, 0.3154], ["S", "4i", 0.1087, 0, 0.4483], ["S", "4i", 0.3616, 0, 0.0229]], "relaxed_in": "r²SCAN", "starting_structure": "a measured one from the Crystallography Open Database"}, "values": {"anisotropy_constant_MJ_per_m3": 0.51, "anisotropy_energy_meV_per_magnetic_atom": 0.37, "easy_axis": "[0.35 −0.89 1]", "hard_axis": "[0.19 1 0.17]", "direction_is_clear_of_the_known_error": null, "orbital_moments_μB": {"spins along [0.35 −0.89 1]": {"V": -0.021, "Mo": -0.005}, "spins along [−0.40 1 0.84]": {"V": -0.014, "Mo": -0.013}}}, "ground_state": {"method": "r²SCAN", "program": "dft", "energy_above_hull_meV_per_atom": 21, "magnetic_order": "antiferromagnetic"}, "notes_on_the_results": {"notes": ["In the calculated order, spins are opposed in all of the V–V pairs at 3.26 Å. The real crystal's pattern can be another.", "These values may be far off, even in sign, since it is an insulator whose Mo has 0 of one spin's d orbitals, and none of the other's, over 80% full.", "Spin–orbit coupling is added to the collinear state by second variation. In r²SCAN the spin moments within atomic spheres are V ±2.12, Mo ±0.40 μB. The magnetic atoms are taken to be those of V. Without spin–orbit coupling, and on a rough k-mesh, the gap is about 0.1 eV.", "The easiest direction comes out as [0.35 −0.89 1]. Spins along [−0.40 1 0.84] cost 0.369 meV per magnetic atom more, and along [0.19 1 0.17], the hardest, 0.424. The barrier between the first two is K = 0.51 MJ/m³, to within about 0.01 from the k-points and their smearing. The order has less symmetry than the crystal, and this is for the domain whose spins are reversed by the shortest step along [110] and kept by that along [1 −1 0].", "In meV per magnetic atom, the energy along [−0.40 1 0.84] less that along [0.35 −0.89 1] is made of +0.373 from spin–orbit coupling in second variation and −0.004 from the dipolar fields of every atom's moment, an anion's too (without a sample's shape). Half the change in each element's spin–orbit energy is V +0.042, Mo +0.329, S +0.002. That splits what two elements cause together equally between them, and would add up to the first part if second order were exact.", "The DFT code's own check of how the spins respond is poor here, so second variation may be far off a self-consistent result.", "The remaining notes are on the crystal's structure and ground state.", "In its magnetic order, a distortion strains the crystal by up to 0.2%, which is averaged out in the structure that is given.", "Calculated moments can open a gap as narrow as this crystal's in one that is really a metal, as r²SCAN's do in TaSe₂, though a real gap may also be wider."]}, "run_times": {"this_property": ["r²SCAN single point with force-theorem magnetic anisotropy, 3 runs (14 atoms, spin-polarised): from 31 s (64 k-points) to 6.2 min (210 k-points, 1,680-point k-mesh for the non-self-consistent bands) on 16 vCPUs (AMD EPYC), summing to 8.0 min.", "pymatgen, Ewald sums of magnetic dipoles: 2 s on 4 vCPUs (AMD EPYC).", "Together these used 2.1 vCPU-hours."]}}